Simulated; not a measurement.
{"title": "A matched pair for the selective deposition of Mo: Mo(cht)(CO)₃, with EtOH as the inhibitor, on TiN(100) and on Al₂O₃", "precursor": "Mo(cht)(CO)₃ [tricarbonyl(cycloheptatriene)molybdenum]", "inhibitor": "EtOH [ethanol]", "co-reactant": "H₂ [hydrogen]", "series": ["Selective deposition: each precursor, after EtOH [ethanol], on two surfaces. The first is bare TiN(100), and the second is amorphous Al₂O₃ with 7.2 OH per nm²", "Selective deposition: Mo(cht)(CO)₃ [tricarbonyl(cycloheptatriene)molybdenum], after each inhibitor, on two surfaces. The first is bare TiN(100), and the second is amorphous Al₂O₃ with 7.2 OH per nm²"], "method": "Plane-wave PAW DFT, on periodic slabs. Learned potentials quenched any glass and proposed the poses and paths, and r²SCAN+rVV10 refined the lowest, so it gives the structures, bond lengths and charges. The other functionals' energies are single points on those structures, with hybrids only where the slab has a gap. A lower pose or path may exist, and only a few sorts of first reaction were searched. On a layer those were up to three sorts at what is left of the surface, and one attack on the inhibitor.", "known_errors": "Such calculations failed our test of whether they predict a measured selectivity. A kinetic rule, which we fixed beforehand, turned their energies into a call of growth on one surface, on the other, or with no selectivity. It was right for 22 of 50 published cases (44%), where always saying “no selectivity” is right for 25. Of the 25 selective cases it got 6 and had 3 backwards, and it called 9 of the other 25 selective. Where all the functionals agreed it was right for 19 of 38. On 24 further cases it got 11, as does that same guess. This tests the slabs, the energies and that rule together, and says nothing of any one energy's accuracy. The simpler comparisons of rates that are given here weren't tested themselves, and neither they nor the methods' agreement should be read as a forecast of whether or where a film grows. Each surface is one small, ideal patch, which is taken to stay as it is. A rate is that of the most reactive site that was found, however scarce, so a face with few such sites can seem as reactive as one with many. Steps, grain boundaries, dirt, later reactions, the precursor's decomposition in the gas and the growth of nuclei are left out, so a ratio of first steps' rates isn't a film's selectivity. This method's transition states missed our check against measurements: r²SCAN+rVV10 put 18 of 19, mostly of small molecules on silicon and metals, lower against the gas than experiments do, and was off by 0.38 eV on average (76% of their mean size, or 3.7 decades in a rate at 250 °C), and rev-vdW-DF2 by 0.30 eV (59%). A second check judged r²SCAN+rVV10's mean errors by pass marks that we fixed beforehand. Its measurements are mostly of small molecules, and its desorptions mostly of weakly bound ones, near 200 K. The 55 free-energy barriers to desorption from metals were 22% off, mostly too high, which passes, but is no better than guessing one value for all (rev-vdW-DF2 was 30% off, mostly too low, and misses). Without Au and Ag r²SCAN+rVV10's error is 32%, which would miss. The 31 on bare oxides and graphite were 18% off, which passes (rev-vdW-DF2 was 29% off, and misses). The 20 prefactors of desorption were 1.5 decades off, mostly too high, which only just passes, but is no better than guessing one value for all. The 16 free-energy barriers to a first reaction on metals were 26% off, mostly too low, which misses (rev-vdW-DF2 was 26% off, mostly too low, and misses). The 14 free-energy barriers to a layer's decomposition on metals were 51% off, mostly too high, which misses, and is no better than guessing one value for all (rev-vdW-DF2 was 50% off, and misses). The worst was four times too high, in a perfect layer that left its fragments no free site, and 3 more layers gave no value. The 10 chances that a precursor reacts at a collision were 4.2 decades off, too high in 8, which misses, and is no better than guessing one value for all (rev-vdW-DF2 was 4.0 decades off, too high in 8, and misses). About half of those references are our estimates from the dose that saturates a face, whereas the calculation is for its best site. The 12 chances that H₂ or CH₄ reacts at a collision with a metal were 1.6 decades off, too high in 12, which passes (rev-vdW-DF2 was 1.0 decades off, too high in 10, and passes). The 43 full layers' densities were 27% off, which misses. On metals the outcome was right for 42 of 43 molecules that react on heating, and 18 of 27 that leave whole, which misses. Another 5 of its slowest cases hadn't ended. No rate was checked for a precursor of Mo, Ru or Hf, on a native oxide, or for any precursor on a layer. The Al₂O₃ slab isn't in its lowest form. The values here count from the slab as it was prepared, unless they say otherwise.", "definitions": "Energies are electronic ones, in eV, with no zero-point term. A binding energy, a top and a reaction energy count from the surface and the molecule apart, and are negative where they lie lower. A reaction's top is its highest saddle, or what stands in for one, and its products may lie higher still. Its barrier is that top above the whole molecule's bound state, as it's given. No barrier was searched between that state and the gas or a path's start, so the desorption barrier is taken as the binding's size. A reaction's values are those of the site where its path was followed, and its product may lie lower at another. A table of the fastest reaction's rates takes each method's own fastest at each temperature. But on a layer each reaction's way in from the gas was followed too, and gives the top where it's the harder step. A layer's loss counts from the intact layer, with any co-reactant apart. It's that of one of the better-held molecules, so a weaker one may go sooner, and the last ones later. A method that has no value for it is given r²SCAN+rVV10's in the fates. Those and the uptakes are a freshly dosed layer's, before any co-reactant. A star marks what is bound to the surface, and ·H a molecule or ligand that has taken up a hydrogen.", "rates": {"about": "Rates are by transition-state theory, from each named method's energies on r²SCAN+rVV10's structures, with a value for each temperature. The spread is the range of the methods' logarithms. rev-vdW-DF2 and optB88-vdW are close kin, so their agreement shows little. Gases are ideal, with their translation, rigid rotation, symmetry number and spin. Calculated vibrations are r²SCAN+rVV10's harmonic ones, of the whole molecule and of the surface's light atoms that it engages. A small imaginary one counts as real, and any under 50 cm⁻¹ is raised to that. Estimated vibrations come from a rule of ours, which turns a gas's rigid motions into soft vibrations and is fitted to calculated ones, so their prefactors are only typical ones. On 919 calculated states, most of them outside that fit, it misses the free energy's thermal part by 12% on average (about 13-fold in a rate at 280 °C), and by far more with bulky ligands, so it's shifted to match a like calculated state where there is one. For a bulky precursor that is bonded or reacting on an insulator's layer, that shift instead comes from fits of ours to how tightly its structure is held, made on about 4,000 calculated states. With each face left out in turn, they miss those states' thermal part by 5% on average (about threefold in a rate at 250 °C). They're less sure in the most crowded states, and at a top that is no saddle. On a conductor's layer the same fits are used, and are less sure, since they were made on insulators. They're corrected there by half of their mean miss on the clean face, for that precursor or else for others. Every site is taken to cover 0.2 nm², to match the calculated one, to ignore its neighbours and to trap each molecule that strikes it while it's empty. Desorption follows from that by detailed balance. “At once” marks a constant over kT/h, about 10¹³ s⁻¹, where this theory fails and no spread is given. A reaction's rate is how fast an unreacted site is converted for good, if that were its only reaction. A product can fall back until its by-product leaves, or until a further step uses it up, which is assumed to take a second. Only the time that a site spends unreacted is counted, so a rate can exceed that step's. A layer's group that leaves as a molecule counts as lost only once it's in the gas. An H atom that splits off an arriving molecule on a metal is assumed not to return. The rate includes the wait for a molecule, so it can't exceed the collisions, and methods that all reach that limit may still differ on the barrier. Tunnelling, other conformers and a weakly bound molecule's free gliding are left out, so the spread isn't the whole error. These are single steps on an ideal face, and not rates of growth.", "celsius": [150, 250, 350], "pressures_Pa": {"precursor": 10, "inhibitor": 100, "co-reactant": 100}}, "surfaces": {"TiN(100)": {"is": "bare TiN(100)", "work_function_eV": {"r²SCAN+rVV10": 2.79}}, "Al₂O₃": {"is": "amorphous Al₂O₃ with 7.2 OH per nm²", "note": "This is one patch of 1.1 nm² of one glass, whose sites differ from each other and from other patches'.", "slab's_band_edges_from_the_vacuum_eV": {"r²SCAN+rVV10": {"highest_filled": -6.72, "lowest_empty": -2.14}, "HSE06-D3(BJ)": {"highest_filled": -7.6, "lowest_empty": -1.92}}}}, "precursor_on_the_clean_surfaces": {"TiN(100)": {"cell": "1.16 nm², 104 atoms before the gas, 3×3 k-points and 540 eV", "doubts": ["Some of these results are doubtful; see the notes after them."], "whole_molecule": {"held_by": "1 bond between its Mo and the face's N and 3 bonds between its C and the face's Ti", "shortest_distances_Å": {"its Mo to the face's N": 2.1, "its C to the face's Ti": 2.57}, "its_most_stretched_bond": "Mo–C, by 92%", "bader_charge_of_the_bound_molecule_e": -1.02, "binding_energy_eV": {"r²SCAN+rVV10": -2.32, "rev-vdW-DF2": -1.86, "optB88-vdW": -2.1, "spread": "0.46 eV (20%)"}, "vibrations": "calculated", "desorption": {"log10_prefactor_per_second_at_250_C": 19.4, "log10_rate_constant_per_second": {"r²SCAN+rVV10": [-7.8, 0.9], "rev-vdW-DF2": [-2.3, 1.9, 4.7], "optB88-vdW": [-0.4, 2.7]}}}, "fastest_reaction_by_r²SCAN+rVV10_at_250_C": {"equation": "Mo(cht)(CO)₃ → Mo(cht)(CO)₂* + CO*", "doubts": ["Its top is the highest structure on the lowest way through all that DFT's search calculated, and may be no true saddle.", "Some of these results are doubtful; see the notes after them."], "sort": "scission of its Mo–CO bond", "lengths_at_its_top_Å": {"Mo–C, parting": 2.22}, "bader_charge_of_the_gas's_atoms_at_its_end_e": -1.18, "reaction_energy_eV": {"r²SCAN+rVV10": -2.63, "rev-vdW-DF2": -2.12, "optB88-vdW": -2.36, "spread": "0.51 eV (19%)"}, "vibrations": "calculated", "log10_prefactor_per_second_at_250_C": 13.5, "notes_on_the_results": {"doubts": ["An approximate top stands in for its transition state, so its rate is rough. By r²SCAN+rVV10 at 250 °C its product mostly falls back, so its rate rests on the assumed further step, and would be higher if that is quicker.", "Its reaction energy is that of a lower form of the product, to which no way was calculated."]}}, "other_reactions": [{"equation": "Mo(cht)(CO)₃ → MoC₁₀H₈O₃*, with new covalent bonds", "r²SCAN+rVV10": {"reaction_energy_eV": -1.68}, "notes_on_the_results": {"doubts": ["At 250 °C its product mostly falls back."]}}, {"equation": "Mo(cht)(CO)₃ → C₁₀H₇MoO₃* + H*, by C–H scission, on the face's metal atoms", "r²SCAN+rVV10": {"reaction_energy_eV": -1.13}}, {"equation": "Mo(cht)(CO)₃ → C₁₀H₇MoO₃* + H*, by C–H scission, with the H going to the face's N", "doubts": ["Some of these results are doubtful; see the notes after them."], "r²SCAN+rVV10": {"reaction_energy_eV": -0.84}, "notes_on_the_results": {"doubts": ["At 250 °C its product mostly falls back.", "Its reaction energy is that of a lower form of the product, to which no way was calculated."]}}], "notes_on_the_results": {"doubts": ["The bound molecule has a bond far longer than in the gas (Mo–C, by 92%), so it's only loosely called whole. Its binding, and the barriers that count from it, are those of a molecule that has already opened or partly come apart."]}}, "Al₂O₃": {"cell": "1.11 nm², 111 atoms before the gas, 1×1 k-points and 540 eV", "doubts": ["The loss of its triene wasn't among the sorts that were searched, and might be faster than any that is given."], "whole_molecule": {"held_by": "1 bond between its O and the face's Al and 1 hydrogen bond between its O and the face's H", "shortest_distances_Å": {"its O to the face's Al": 2.11, "its O to the face's H": 1.9}, "bader_charge_of_the_bound_molecule_e": -0.02, "binding_energy_eV": {"r²SCAN+rVV10": -1.17, "rev-vdW-DF2": -1.0, "optB88-vdW": -1.27, "HSE06-D3(BJ)": -1.2, "ωB97M-V": -1.18, "spread": "0.27 eV (23%)"}, "vibrations": "calculated", "desorption": {"log10_prefactor_per_second_at_250_C": 18.9, "log10_rate_constant_per_second": {"r²SCAN+rVV10": [8.7, 10.3], "rev-vdW-DF2": [8.4, 10.4, 11.8], "optB88-vdW": [5.1, 7.8, 9.6], "HSE06-D3(BJ)": [6.0, 8.4, 10.1], "ωB97M-V": [8.7, 10.3]}}}, "fastest_reaction_by_r²SCAN+rVV10_at_250_C": {"equation": "Mo(cht)(CO)₃ → Mo(cht)(CO)₂* + CO", "sort": "loss of its CO to the gas", "lengths_at_its_top_Å": {"Mo–C, parting": 2.7, "Mo–O, forming": 2.36}, "reaction_energy_with_the_by_product_in_the_gas_eV": {"r²SCAN+rVV10": -0.01, "rev-vdW-DF2": 0.2, "optB88-vdW": -0.04, "HSE06-D3(BJ)": -0.05, "ωB97M-V": -0.29, "spread": "0.49 eV"}, "desorption_barrier_of_the_by_product_eV": {"r²SCAN+rVV10": 0.29, "rev-vdW-DF2": 0.28, "optB88-vdW": 0.35, "HSE06-D3(BJ)": 0.32, "ωB97M-V": 0.28, "spread": "0.07 eV (24%)"}, "vibrations": "calculated", "log10_prefactor_per_second_at_250_C": 12.8}, "other_reactions": [{"equation": "O–H* + Mo(cht)(CO)₃ → O–Mo(CO)₃(cht·H)*", "doubts": ["Some of these results are doubtful; see the notes after them."], "r²SCAN+rVV10": {"reaction_energy_eV": -0.49}, "notes_on_the_results": {"doubts": ["At 250 °C its product mostly falls back.", "Its saddle is DFT's version of a proposed path's top, and wasn't joined to the reactants and the product, so a higher one may lie on the way.", "A neighbouring proton served, and at the path's end its group hasn't got the reacting group's own in return.", "Its reaction energy is that of a lower form of the product, to which no way was calculated."]}}]}}, "inhibitor_on_the_clean_surfaces": {"TiN(100)": {"cell": "1.16 nm², 104 atoms before the gas, 3×3 k-points and 540 eV", "whole_molecule": {"held_by": "1 bond between its O and the face's Ti and 1 hydrogen bond between its H and the face's N", "shortest_distances_Å": {"its O to the face's Ti": 2.28, "its H to the face's N": 2.18}, "bader_charge_of_the_bound_molecule_e": -0.03, "binding_energy_eV": {"r²SCAN+rVV10": -0.9, "rev-vdW-DF2": -0.77, "optB88-vdW": -0.86, "spread": "0.13 eV (14%)"}, "vibrations": "calculated", "desorption": {"log10_prefactor_per_second_at_250_C": 16.7, "log10_rate_constant_per_second": {"r²SCAN+rVV10": [7.2, 9.0, 10.2], "rev-vdW-DF2": [8.7, 10.2, 11.2], "optB88-vdW": [7.6, 9.4, 10.5], "spread": [1.5, 1.2, 1.0]}}}, "fastest_reaction_by_r²SCAN+rVV10_at_250_C": {"equation": "EtOH → OEt* + H*, by O–H scission, with the H going to the face's N", "doubts": ["Some of these results are doubtful; see the notes after them."], "sort": "scission of its O–H bond at the face's N", "lengths_at_its_top_Å": {"O–H, parting": 1.27, "H–N, forming": 1.26}, "bader_charge_of_the_gas's_atoms_at_its_end_e": -0.27, "reaction_energy_eV": {"r²SCAN+rVV10": -0.86, "rev-vdW-DF2": -0.66, "optB88-vdW": -0.77, "spread": "0.20 eV (23%)"}, "vibrations": "calculated", "log10_prefactor_per_second_at_250_C": 12.6, "notes_on_the_results": {"doubts": ["By r²SCAN+rVV10 at 250 °C its H could return within a second, so its rate holds only if that H is carried off."]}}, "other_reactions": [{"equation": "EtOH → C₂H₅O* + H*, by C–H scission, with the H going to the face's N", "r²SCAN+rVV10": {"reaction_energy_eV": 0.15}, "notes_on_the_results": {"doubts": ["At 250 °C its product mostly falls back."]}}, {"equation": "EtOH → C₂H₅O* + H*, by C–H scission, on the face's metal atoms", "r²SCAN+rVV10": {"reaction_energy_eV": -0.38}}]}, "Al₂O₃": {"cell": "1.11 nm², 111 atoms before the gas, 1×1 k-points and 540 eV", "whole_molecule": {"held_by": "1 bond between its O and the face's Al", "shortest_distances_Å": {"its O to the face's Al": 1.98}, "bader_charge_of_the_bound_molecule_e": 0.0, "binding_energy_eV": {"r²SCAN+rVV10": -1.18, "rev-vdW-DF2": -1.04, "optB88-vdW": -1.17, "HSE06-D3(BJ)": -1.09, "ωB97M-V": -1.19, "spread": "0.15 eV (13%)"}, "vibrations": "calculated", "desorption": {"log10_prefactor_per_second_at_250_C": 17.2, "log10_rate_constant_per_second": {"r²SCAN+rVV10": [4.7, 7.1, 8.7], "rev-vdW-DF2": [6.4, 8.5, 9.9], "optB88-vdW": [4.7, 7.2, 8.8], "HSE06-D3(BJ)": [5.7, 7.9, 9.4], "ωB97M-V": [4.5, 6.9, 8.6], "spread": [1.9, 1.6, 1.3]}}}, "fastest_reaction_by_r²SCAN+rVV10_at_250_C": {"equation": "OH* + EtOH → OEt* + H₂O", "sort": "condensation of its O–H with the face's O–H group", "lengths_at_its_top_Å": {"O–H, parting": 1.15, "H–O, forming": 1.29, "Al–O, forming": 1.87}, "desorption_barrier_of_the_by_product_eV": {"r²SCAN+rVV10": 0.51, "rev-vdW-DF2": 0.41, "optB88-vdW": 0.46, "HSE06-D3(BJ)": 0.42, "ωB97M-V": 0.49, "spread": "0.10 eV (20%)"}, "vibrations": "calculated", "log10_prefactor_per_second_at_250_C": 12.7}, "other_reactions": [{"equation": "EtOH → OEt* + H*, by O–H scission", "doubts": ["Some of these results are doubtful; see the notes after them."], "r²SCAN+rVV10": {"reaction_energy_eV": -0.61}, "notes_on_the_results": {"doubts": ["At 250 °C its product mostly falls back.", "Its product is only a shoulder just past the saddle, and no settled form of it was found."]}}]}}, "inhibitor_layers": {"TiN(100)": {"form": "a layer of C₂H₅O from EtOH, held by O–Ti bonds (EtOH → C₂H₅O* + ½ H₂)", "molecules_in_the_cell": 12, "molecules_per_nm2": 6.7, "bonds_to_the_face": {"O–Ti": {"for_each_molecule": 1.0, "mean_Å": 1.82}}, "share_of_the_face_hidden_from_above": 0.98, "widest_opening_from_above_Å": 0.5, "energy_of_adding_the_first_eV": {"r²SCAN+rVV10": -1.43, "rev-vdW-DF2": -1.22, "optB88-vdW": -1.38, "spread": "0.21 eV (15%)"}, "loss_by_heat": {"equation": "C₂H₅O* → C₂H₅* + O*", "doubts": ["Some of these results are doubtful; see the notes after them."], "reaction_energy_eV": {"r²SCAN+rVV10": 0.72, "rev-vdW-DF2": 0.97, "optB88-vdW": 0.84, "spread": "0.25 eV (35%)"}, "vibrations": "calculated and estimated", "log10_rate_of_crossing_its_top_per_molecule_per_second": {"r²SCAN+rVV10": [-9.0, -4.7, -1.7], "rev-vdW-DF2": [-9.2, -4.8, -1.8], "optB88-vdW": [-8.1, -3.9, -1.1], "spread": [1.1, 0.9, 0.7]}, "notes_on_the_results": {"doubts": ["By r²SCAN+rVV10 at 250 °C its product mostly falls back, so its rate of crossing is an upper limit on its decomposing by this path.", "In C₂H₅O* → C₂H₅* + O* nothing was followed to the gas. Its products lie where the path ended, which may be far above their lowest places. So the molecule may decompose nearly as fast as it crosses that top."]}}, "loss_by_H₂": {"equation": "C₂H₅O* + H₂ → EtOH + H*", "note": "In r²SCAN+rVV10 its top is crossed far faster than this, and the rate is set by the escape of what leaves.", "reaction_energy_with_the_by_product_adsorbed_eV": {"r²SCAN+rVV10": 0.4, "rev-vdW-DF2": 0.48, "optB88-vdW": 0.53, "spread": "0.13 eV (32%)"}, "reaction_energy_with_the_by_product_in_the_gas_eV": {"r²SCAN+rVV10": 2.13, "rev-vdW-DF2": 2.01, "optB88-vdW": 2.23, "spread": "0.22 eV (10%)"}, "vibrations": "calculated", "log10_rate_per_molecule_per_second": {"rev-vdW-DF2": [-15.9, -11.3, -8.1], "optB88-vdW": [-18.5, -13.4, -9.9]}}}, "Al₂O₃": {"form": "a layer of C₂H₅O from EtOH, held by O–Al bonds, in place of some of the face's OH (EtOH + OH* → C₂H₅O* + H₂O)", "molecules_in_the_cell": 6, "bonds_to_the_face": {"O–Al": {"for_each_molecule": 1.5, "mean_Å": 1.82}}, "hydrogen_bonds": {"the face's O–H to its O": {"for_each_molecule": 0.3, "mean_Å": 2.09}}, "share_of_the_face_hidden_from_above": 0.85, "widest_opening_from_above_Å": 1.3, "widest_opening_with_one_missing_Å": 3.6, "face's_protons_left_in_the_cell": {"O–H": 2}, "energy_of_adding_the_first_eV": {"r²SCAN+rVV10": -0.21, "rev-vdW-DF2": -0.22, "optB88-vdW": -0.29, "HSE06-D3(BJ)": -0.25, "ωB97M-V": -0.25, "spread": "0.08 eV (38%)"}, "loss_by_heat": {"equation": "C₂H₅O* + H* → EtOH", "doubts": ["Some of these results are doubtful; see the notes after them."], "reaction_energy_with_the_by_product_in_the_gas_eV": {"r²SCAN+rVV10": 0.92, "rev-vdW-DF2": 0.75, "optB88-vdW": 0.88, "HSE06-D3(BJ)": 0.94, "ωB97M-V": 0.9, "spread": "0.19 eV (21%)"}, "vibrations": "calculated", "log10_rate_per_molecule_per_second": {"r²SCAN+rVV10": [7.3, 9.1, 10.3], "rev-vdW-DF2": [9.2, 10.6, 11.3], "optB88-vdW": [7.6, 9.3, 10.5], "HSE06-D3(BJ)": [7.1, 9.0, 10.2], "ωB97M-V": [7.3, 9.1, 10.1], "spread": [2.1, 1.6, 1.2]}, "notes_on_the_results": {"doubts": ["The step C₂H₅O* + H* → EtOH uses up a cell's 2 remaining acidic H, so by itself it can take at most 2 of its 6 molecules, and only thins the layer.", "The layer is crowded, in that its weakest molecule gains 0.3 eV less than a lone one in r²SCAN+rVV10. Any one molecule's loss can relieve that, so a fast loss may only thin the layer."]}}, "loss_by_H₂": {"equation": "C₂H₅O* + H₂ → EtOH + H*", "doubts": ["Some of these results are doubtful; see the notes after them."], "reaction_energy_with_the_by_product_in_the_gas_eV": {"r²SCAN+rVV10": 2.09, "rev-vdW-DF2": 1.94, "optB88-vdW": 2.14, "HSE06-D3(BJ)": 1.91, "ωB97M-V": 2.12, "spread": "0.23 eV (11%)"}, "vibrations": "calculated", "log10_rate_per_molecule_per_second": {"r²SCAN+rVV10": [-16.8, -12.0, -8.8], "rev-vdW-DF2": [-15.0, -10.7, -8.2], "optB88-vdW": [-17.3, -12.4, -9.2], "HSE06-D3(BJ)": [-14.8, -10.9, -8.5], "ωB97M-V": [-17.1, -12.5, -9.8], "spread": [1.8, 1.6]}, "notes_on_the_results": {"doubts": ["The layer is crowded, in that its weakest molecule gains 0.3 eV less than a lone one in r²SCAN+rVV10. Any one molecule's loss can relieve that, so a fast loss may only thin the layer."]}}}}, "precursor_on_a_full_layer": {"TiN(100)": {"cell": "1.78 nm², with 256 atoms in the slab and its layer, 2×2 k-points and a cutoff of 540 eV", "not_searched": ["The clean face's reaction Mo(cht)(CO)₃ → C₁₀H₇MoO₃* + H*, by C–H scission, with the H going to the face's N wasn't searched here.", "The clean face's reaction Mo(cht)(CO)₃ → MoC₁₀H₈O₃*, with new covalent bonds wasn't searched here."], "whole_molecule": {"held_by": "no bond or hydrogen bond, going by distances", "shortest_distances_Å": {"its H to an inhibitor's H": 2.22}, "height_of_its_Mo_above_the_undisturbed_layer's_highest_heavy_atom_Å": 3.8, "bader_charge_of_the_bound_molecule_e": -0.02, "binding_energy_eV": {"r²SCAN+rVV10": -0.49, "rev-vdW-DF2": -0.41, "optB88-vdW": -0.62, "spread": "0.21 eV (43%)"}, "vibrations": "estimated", "desorption": {"log10_rate_constant_per_second": {"r²SCAN+rVV10": ["at once", "at once", "at once"], "rev-vdW-DF2": ["at once", "at once", "at once"], "optB88-vdW": [11.8, 13.0, "at once"]}}}}, "Al₂O₃": {"note": "These take the layer as given, though r²SCAN+rVV10 doesn't show it to stay at 150 or 250 or 350 °C.", "cell": "1.11 nm², with 147 atoms in the slab and its layer, 1×1 k-points and a cutoff of 540 eV", "doubts": ["Some of these results are doubtful; see the notes after them."], "not_searched": ["The clean face's reaction O–H* + Mo(cht)(CO)₃ → O–Mo(CO)₃(cht·H)* wasn't searched here."], "whole_molecule": {"held_by": "no bond or hydrogen bond, going by distances", "shortest_distances_Å": {"its C to an inhibitor's H": 2.47}, "height_of_its_Mo_above_the_undisturbed_layer's_highest_heavy_atom_Å": 1.6, "bader_charge_of_the_bound_molecule_e": 0.0, "binding_energy_eV": {"r²SCAN+rVV10": -0.68, "rev-vdW-DF2": -0.56, "optB88-vdW": -0.86, "HSE06-D3(BJ)": -0.66, "ωB97M-V": -0.77, "spread": "0.30 eV (44%)"}, "vibrations": "estimated", "desorption": {"log10_prefactor_per_second_at_250_C": 17.9, "log10_rate_constant_per_second": {"r²SCAN+rVV10": [11.2, 12.5, "at once"], "rev-vdW-DF2": [12.6, "at once", "at once"], "optB88-vdW": [9.1, 10.8, 11.9], "HSE06-D3(BJ)": [11.4, 12.7, "at once"], "ωB97M-V": [10.1, 11.6, 12.6], "spread": [3.5, null, null]}}}, "notes_on_the_results": {"doubts": ["D3's coefficients for Mo switch near these structures, by a step of about 0.14 eV for each such atom, so HSE06-D3(BJ)'s values are less sure."]}}}, "precursor_on_a_layer_with_one_molecule_missing": {"TiN(100)": {"cell": "1.78 nm², with 248 atoms in the slab and its layer, 2×2 k-points and a cutoff of 540 eV", "not_searched": ["The clean face's reaction Mo(cht)(CO)₃ → C₁₀H₇MoO₃* + H*, by C–H scission, with the H going to the face's N wasn't searched here.", "The clean face's reaction Mo(cht)(CO)₃ → MoC₁₀H₈O₃*, with new covalent bonds wasn't searched here."], "whole_molecule": {"held_by": "no bond or hydrogen bond, going by distances", "shortest_distances_Å": {"its H to an inhibitor's H": 2.05}, "height_of_its_Mo_above_the_undisturbed_layer's_highest_heavy_atom_Å": 2.4, "bader_charge_of_the_bound_molecule_e": -0.01, "binding_energy_eV": {"r²SCAN+rVV10": -0.67, "rev-vdW-DF2": -0.53, "optB88-vdW": -0.82, "spread": "0.29 eV (43%)"}, "vibrations": "estimated", "desorption": {"log10_prefactor_per_second_at_250_C": 17.9, "log10_rate_constant_per_second": {"r²SCAN+rVV10": [11.3, 12.6, "at once"], "rev-vdW-DF2": ["at once", "at once", "at once"], "optB88-vdW": [9.4, 11.1, 12.2]}}}, "other_reactions": [{"equation": "Mo(cht)(CO)₃ → C₁₀H₇MoO₃* + H*, by C–H scission, on the face's metal atoms", "doubts": ["Some of these results are doubtful; see the notes after them."], "r²SCAN+rVV10": {"reaction_energy_eV": 0.7}, "notes_on_the_results": {"doubts": ["Its product has a MoC₁₀H₇O₃ with no bond to the face or the layer. Whether that would stay wasn't calculated."]}}, {"equation": "[C₂H₅O]* + Mo(cht)(CO)₃ → [C₂H₅O]Mo(cht)(CO)₂* + CO, where the inhibitor's group is in square brackets", "r²SCAN+rVV10": {"reaction_energy_with_the_by_product_in_the_gas_eV": 1.67}, "notes_on_the_results": {"doubts": ["It rises to its products, with no saddle."]}}]}, "Al₂O₃": {"note": "These take the layer as given, though r²SCAN+rVV10 doesn't show it to stay at 150 or 250 or 350 °C.", "cell": "1.11 nm², with 141 atoms in the slab and its layer, 1×1 k-points and a cutoff of 540 eV", "doubts": ["Some of these results are doubtful; see the notes after them."], "not_searched": ["The clean face's reaction O–H* + Mo(cht)(CO)₃ → O–Mo(CO)₃(cht·H)* wasn't searched here."], "whole_molecule": {"held_by": "bonding of its O to the face's Al", "shortest_distances_Å": {"its O to the face's Al": 2.13}, "height_of_its_Mo_above_the_undisturbed_layer's_highest_heavy_atom_Å": 1.2, "bader_charge_of_the_bound_molecule_e": -0.03, "binding_energy_eV": {"r²SCAN+rVV10": -0.96, "rev-vdW-DF2": -0.84, "optB88-vdW": -1.17, "HSE06-D3(BJ)": -0.95, "ωB97M-V": -1.02, "spread": "0.33 eV (34%)"}, "vibrations": "estimated", "desorption": {"log10_prefactor_per_second_at_250_C": 18.2, "log10_rate_constant_per_second": {"r²SCAN+rVV10": [8.0, 10.0, 11.3], "rev-vdW-DF2": [9.4, 11.1, 12.3], "optB88-vdW": [8.0, 9.6], "HSE06-D3(BJ)": [8.1, 10.0, 11.3], "ωB97M-V": [7.3, 9.4, 10.8]}}}, "notes_on_the_results": {"doubts": ["D3's coefficients for Mo switch near these structures, by a step of about 0.12 eV for each such atom, so HSE06-D3(BJ)'s values are less sure."]}}}, "comparison": {"about": "These are calculated steps on ideal slabs, and no forecast of whether or where a film grows, even where the methods agree. A rule that we built on such steps called 22 of 50 published cases of selective deposition rightly (44%), where always saying “no selectivity” gets 25. What follows comes from the same states as the rates above. The precursor's uptake is how often an empty site gains it for at least a second. Where the bound molecule stays that long, every collision is assumed to count, less any that a calculated saddle before that state turns back. Otherwise it's the collisions times the chance of its likeliest reaction that leaves its central atom there. It has a range where a product can fall back or carry that atom off, or where the whole molecule, if it ignored its neighbours, would fill most sites but leaves within a second, as the further step that uses that state up takes a second or no time. Where r²SCAN+rVV10 has a by-product leave within that second, its calculated exit is the further step, and gives no range. By our own criterion the inhibitor stays where a lone molecule takes the layer's form within 100 s at 100 Pa, and then can't return to the gas within a second. A form that loses an H to a metal, or an acidic one to a bare metallic nitride's N or a metal's adsorbed O (whose hop to the metal is assumed), stays instead unless it's over 0.2 eV uphill in free energy, with that H adsorbed or gone as H₂ at 0.1 Pa, and always where we lack the H's energy. The layer is then taken to be complete, unless heat removes one of its molecules, or takes one over the top of a scission on a metal (other than a β hydrogen's), within a second, which may only thin it, and the precursor then has no rate. Nor has it where a form that wouldn't last crosses such a top, or loses one of two fragments other than H, sooner than it returns to the gas. Otherwise, where no form stays the surface is taken to be clean, though a few molecules may still break there, and where only another form does, whose layer wasn't calculated, the precursor has no rate. A layer is full by our own cut-off on what a further molecule gains, and a missing molecule's site is as it was before the inhibitor came. Further bonds, cross-links and reactions of a molecule's leftover ligands are left out, and only a few sorts of loss were searched. A form that has given off a by-product is assumed not to return, though on a hydroxylated oxide it might, by taking a neighbouring OH's proton.", "the_inhibitor's_fate": {"TiN(100)": {"r²SCAN+rVV10": ["stays", "stays", "stays"], "rev-vdW-DF2": ["stays", "stays", "stays"], "optB88-vdW": ["stays", "stays", "stays"]}, "Al₂O₃": {"r²SCAN+rVV10": ["is thinned by heat", "is thinned by heat", "is thinned by heat"], "rev-vdW-DF2": ["is thinned by heat", "is thinned by heat", "is thinned by heat"], "optB88-vdW": ["is thinned by heat", "is thinned by heat", "is thinned by heat"], "HSE06-D3(BJ)": ["is thinned by heat", "is thinned by heat", "is thinned by heat"], "ωB97M-V": ["is thinned by heat", "is thinned by heat", "is thinned by heat"]}}, "log10_of_the_precursor's_uptake_on_TiN(100)_over_that_on_Al₂O₃": {"without the inhibitor": {"r²SCAN+rVV10": ["3.4 to 9.6", "4.1 to 8.9", "4.6 to 8.4"], "rev-vdW-DF2": ["5.3 to 12.3", "5.6 to 11.1", "3.7 to 10.3"], "optB88-vdW": ["2.0 to 9.0", "3.0 to 8.4", "3.2 to 7.7"], "spread": [3.3, 2.7]}}, "at_250_C": {"the inhibitor": "By r²SCAN+rVV10, on TiN(100) the inhibitor stays, and on Al₂O₃ it is thinned by heat. On TiN(100) the layer's form lasts only if the H that it loses is carried off. On Al₂O₃ heat removes a better-held molecule of the layer in about 10^-9 s (C₂H₅O* + H* → EtOH, +0.9 eV), but that uses up the acidic H, and so only thins it. What that leaves can differ from the calculated gap.", "without the inhibitor": "By r²SCAN+rVV10, on TiN(100) the precursor binds by 2.3 eV and stays, and is assumed to be taken up at every collision, which is an upper limit, as any barrier on its way in is left out. On TiN(100) its bound state already has a bond far longer than in the gas, and so is partly reacted. On Al₂O₃ the precursor is taken up by reacting (Mo(cht)(CO)₃ → Mo(cht)(CO)₂* + CO), at about 10^-5 s⁻¹, or at very roughly 10^0 s⁻¹ if the product of another path (O–H* + Mo(cht)(CO)₃ → O–Mo(CO)₃(cht·H)*), which can fall back, is used up at once. Its calculated uptake is at least tenfold faster on TiN(100) by all 3 methods."}}}